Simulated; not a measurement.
{"formula": "Na4MnCr3Se8", "space_group": "R-3m", "property": "magnetic ground state among collinear orders", "method": {"name": "r²SCAN", "program": "dft", "known_error": "On metals of V to Ni other than oxides and halides in our tests, it told rightly whether a magnet has a net moment or is an antiferromagnet in 82 of 96, made strong magnets' net moments 14% too large on average, and gave moments to 13 of 22 that have no magnetic order. Its competing phases and elements may have used any of our builds. Put on one zero, their energies agreed within 0.13 meV per atom in nine of ten, but about one magnetic run in fifty ended in another state."}, "notes": ["The moments are spins alone, and a site's is that within a sphere whose radius is about 0.4 of its atom's shortest bond.", "A label such as Se1 counts that element's sites, in the structure's order.", "The polarisation is averaged over about 0.1 eV.", "Without a U, r²SCAN can turn an insulating sulfide or selenide with moments into a metal, as r²SCAN did GaV₄S₈ in our tests, though most such metals had no gap in HSE06 either.", "r²SCAN can give a metal moments that are too large, or that the real one lacks, and can choose the wrong order."], "caution": "Some of these results are doubtful; see the notes after them.", "structure": {"cell": {"a": 7.538, "c": 20.379}, "sites": [["Na", "3a", 0, 0, 0], ["Na", "9e", 0.5, 0, 0], ["Mn", "3b", 0, 0, 0.5], ["Cr", "9d", 0.5, 0, 0.5], ["Se", "6c", 0, 0, 0.2341], ["Se", "18h", 0.164, 0.836, 0.0987]], "relaxed_in": "r²SCAN", "starting_structure": "a calculated one from the Alexandria database"}, "values": {"magnetic_order": "ferromagnetic", "kind_of_order_is_decided_in_this_method": false, "net_moment_μB_per_formula_unit": 13.0, "magnetisation_T": 0.45, "site_moments_μB": {"Mn": 4.01, "Cr": 2.96, "Se1": -0.1, "Se2": -0.09}, "spin_polarisation_at_fermi_level_percent": 100, "whole_band_gap_of_the_insulating_spin_eV": 1.84, "list_of_orders": [{"order": "parallel spins", "energy_meV_per_magnetic_atom": 0}, {"order": "spins opposed in none of the Cr–Mn pairs at 3.77 Å and all at 7.13 Å", "energy_meV_per_magnetic_atom": 2.4}, {"order": "Cr opposed to Mn (spins opposed in all of the Cr–Mn pairs at 3.77 Å and all at 7.13 Å)", "energy_meV_per_magnetic_atom": 22}, {"order": "spins opposed in all of the Cr–Mn pairs at 3.77 Å and none at 7.13 Å", "energy_meV_per_magnetic_atom": 23}]}, "ground_state": {"method": "r²SCAN", "program": "dft", "energy_above_hull_meV_per_atom": 1}, "notes_on_the_results": {"notes": ["By their coarse meshes of k-points, the list's energies can be several meV off.", "The magnetic order is undecided, since the lowest states are too close to rank with confidence. One of them has opposed spins and no net moment, and the values are for another.", "This is the lowest state found from ten collinear starts. The list's distances and energies, per Mn or Cr atom, are from rougher runs with fewer k-points, on the structure relaxed from parallel spins. With the full k-points, and relaxed only where that promised a gain, the best other state lies 0.9 meV per Mn or Cr atom higher. The list leaves out further states, from +29 up.", "The Mn ions lie on a symmetry axis and, by a rough count from the net moment, may have their d level partly filled, and no run started from a Jahn–Teller distortion that alternates from ion to ion. So r²SCAN could have missed a gap that needs such a distortion, or an order of the orbitals or charges.", "It is a half-metal, with its gap in the minority spin."]}}